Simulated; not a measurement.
{"formula": "Ba2OI2", "space_group": "Ibam", "property": "electronic permittivity and Born charges", "method": {"name": "HSE06 perturbation theory, with the ions held, on the structure from r²SCAN+rVV10", "program": "dft", "known_error": "In our tests of HSE06 on 19 crystals without moments, the electronic permittivity was typically 2% from the measured one, and at worst 35% too low."}, "notes": ["The indices and the reflectance, at normal incidence, hold well below the gap and above the vibrations, and the polarisability is by Clausius and Mossotti's relation. A single permittivity is a mean over directions, and the single index and the reflectance follow from the mean electronic permittivity. The principal indices are listed lowest first, and the birefringence is their spread.", "Tensors have x along a and y in the plane of a and b, and a Born tensor is that of the atom at its site's listed position, with a row for each direction of the field.", "The structure's stability wasn't tested in HSE06.", "The values leave out spin–orbit coupling.", "The remaining notes are on the crystal's structure and ground state.", "The gap in r²SCAN+rVV10 is typically 20 to 30% too narrow, by our tests.", "With spin–orbit coupling a gap in r²SCAN+rVV10 is usually too narrow, so it needn't be nearer the real one than the gap without."], "caution": "Some of these results are doubtful; see the notes after them.", "values": {"electronic_permittivity": 3.63, "refractive_index": 1.9, "principal_refractive_indices": [1.896, 1.9, 1.918], "birefringence": 0.022, "reflectance_below_the_gap": 0.097, "electronic_polarisability_Å3_per_formula_unit": 19.8, "electronic_permittivity_tensor": [[3.59, 0, 0], [0, 3.61, 0], [0, 0, 3.68]], "born_charges_e": [{"site": "Ba", "mean": 2.68, "tensor": [[2.57, 0.53, 0], [0.51, 2.63, 0], [0, 0, 2.83]]}, {"site": "O", "mean": -2.76, "tensor": [[-2.61, 0, 0], [0, -2.41, 0], [0, 0, -3.27]]}, {"site": "I", "mean": -1.3, "tensor": [[-1.27, 0, 0], [0.03, -1.42, 0], [0, 0, -1.2]]}]}, "structure": {"cell": {"a": 7.445, "b": 14.012, "c": 6.794}, "sites": [["Ba", "8j", 0.174, 0.094, 0], ["O", "4a", 0, 0, 0.25], ["I", "8j", 0.1607, 0.3499, 0]], "relaxed_in": "r²SCAN+rVV10", "starting_structure": "a calculated one from the Materials Project"}, "ground_state": {"method": "r²SCAN+rVV10", "program": "dft", "energy_above_hull_meV_per_atom": 0, "magnetic_order": "none"}, "notes_on_the_results": {"notes": ["Those differ slightly, which adds to the error of any difference between the runs, and can by itself fail a check.", "The field's k-mesh was a little too coarse. So HSE06's response is corrected by two thirds of the change that r²SCAN shows from that mesh to a converged one, since HSE06's electronic permittivity changed by about that share in our tests. Uncorrected, the mean electronic permittivity is 3.57."]}, "run_times": {"this_property": ["HSE06 single point (10 atoms, 9 k-points): 10 s on 16 vCPUs (AMD EPYC).", "HSE06 DFPT permittivity and Born charges with their ground state (10 atoms, 9 k-points): 8.8 min on 16 vCPUs (AMD EPYC).", "r²SCAN DFPT permittivity and Born charges with their ground state (10 atoms, 9 k-points): 1.7 min on 4 vCPUs (AMD EPYC).", "r²SCAN DFPT permittivity and Born charges with their ground state (10 atoms, 32 k-points, further k-points of its own for the field's response): 14 s on 16 vCPUs (AMD EPYC).", "Together these used 2.6 vCPU-hours."]}}